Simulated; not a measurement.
{"film": "amorphous InGaZnO₄ of low density (5.24 g/cm³)", "defect": "an oxygen vacancy", "method": "Plane-wave PAW DFT in VASP 6.6.1, with the potentials In_d, Ga_d_GW, Zn, O and H, at 450 eV, in a periodic amorphous cell of about 72 metal atoms, made self-consistent at the one k-point (¼, ¼, ¼). Each run begins with a rough one in PBEsol, which in a charged cell gives a BRMIX warning, as it starts from neutral atoms. Every run is a single point at a structure that r²SCAN relaxed in our DFT code, in a cell that a learned potential had quenched. A defect's structure is a minimum from a search about one site. It needn't be the lowest there, nor its charge the stable one. The cell has one defect for about 100 O, and a uniform background cancels any charge. Its O are matched to the perfect film's by the least movement, which also names any vacant site, and a distance from the defect is from the nearest of that site and its H. r²SCAN and LAK are meta-GGAs, and HSE06 is a screened hybrid. A quadrupole coupling, as NMR sees it, is C_Q = eQV_zz/h, where V_zz is the largest principal value in size of the electric field gradient at the nucleus, with the atoms at rest and no spin. η is that tensor's asymmetry, from 0 to 1, and near 1 the sign of C_Q means little. Q is 2.85783 for ²H, −25.58 for ¹⁷O, 772 for ¹¹⁵In, 107 for ⁷¹Ga and 122 for ⁶⁷Zn, in mb (Pyykkö, Mol. Phys. 116, 1328, 2018), the last good to 8%. The cores are frozen, so their polarisation is left out. The atoms described are any H, any hydroxyl's O, the nearest metal to any H on metal and, where electrons are trapped, the nearby metal or pair of metals whose spheres gain most s electrons in r²SCAN. Beside an H, those must also match the metals that hold the electrons in our DFT code. If that leaves no O or no metal, the most changed one is added, which is that within 4 Å whose 1s level the defect moves most, up or down. In, Ga and Zn count as bonded to O within 2.65, 2.35 and 2.5 Å, and to H within 2.45, 2.2 and 2.25, and H to O within 1.3.", "film's_making": "The film is modelled by 8 cubic, periodic and stoichiometric cells of 168 atoms, with no surface and no hydrogen of their own. A learned potential cooled each from a melt, at 10 K/ps from 1,900 to 700 K, in a swollen box that it then released, which left it less dense, with wider voids. r²SCAN relaxed the cells to zero pressure, though a cube keeps a shear stress of about 1 GPa, and aged them: it put a vacancy (neutral, and +2) or a proton at each O, or a hydride beside each metal atom, relaxed, undid that and relaxed again, and kept any form that was over 0.04 eV lower with no O–O or metal–metal bond. A wider search can still find lower ones. A sputtered or ALD film isn't made so, and its structure may differ.", "known_errors": "Against PySCF's r²SCAN with all electrons in 11 small molecules, the gradients at In, Ga and Zn were on average 10 to 12% too small with the usual potentials, and 2 to 4% with semicore ones, which free the next s and p shells. With either they were about 4% too small at O, and 3% too large at H. In four cells of amorphous InGaZnO₄, semicore potentials raised In's by 10%, Ga's by 9% and Zn's by 4%. No value here is corrected for that. In five defects' cells with the usual potentials, a cutoff of 600 eV or four k-points moved an element's in r²SCAN by under 1% on average. No larger cell was tried, and no second code has repeated a film.", "lab_check": "Against seven measured couplings of Zn, Ga and O in crystalline oxides and hydroxides, r²SCAN's median miss was 20%, which misses our bar of 15%, LAK's 20% and HSE06's 18%. r²SCAN's were 20 to 26% too small at three Ga, 43% at the one Zn, and up to 17% too large at three O. With semicore potentials, which we tried afterwards, its median miss was 18%. We found none at In or H, or in a film.", "series": "Quadrupole couplings: oxygen vacancies in amorphous InGaZnO₄ of low density (5.24 g/cm³)", "cell": {"name": "cell 5, site 151", "atoms_with_no_defect": "In24 Ga24 Zn24 O96", "side_Å": 13.19, "film's_density_g/cm³": 5.24}, "charge": "0", "metals_about_the_vacant_site_in_the_perfect_film": "Ga2Zn", "atoms_within_4_Å_of_the_defect_or_described_below,_by_their_numbers_in_this_cell,_xyz_in_Å": "the vacant site: 0.00 0.00 0.00; Zn 70: 1.08 0.22 -1.04; Ga 42: 0.74 -0.07 1.36; O 94: -0.11 1.67 -1.71; Ga 25: -1.86 0.79 -1.57; O 96: -0.71 0.14 2.74; O 76: -2.17 1.85 -0.03; O 100: 1.27 -1.38 -2.18; O 108: 1.41 -1.44 2.53; O 153: 2.85 1.04 -1.19; O 131: 2.29 1.13 2.08; In 10: -0.63 3.27 -0.18; O 111: -3.15 -0.47 -1.00; O 137: -1.50 -0.64 -2.95; O 102: -0.49 -3.34 0.64; O 157: -0.10 3.02 1.98; O 163: 3.33 -1.40 0.26; In 23: -2.86 -0.03 2.48; Ga 44: -0.07 -1.76 -3.36; O 79: -2.27 -2.07 2.45; In 9: 3.82 0.82 0.60; In 8: 2.70 -2.58 -1.37", "about_this_form": ["The film doesn't go back once this defect is undone, so its changes include a lasting rearrangement."], "nuclei": [{"nucleus": "¹⁷O of atom 137", "is": "the most changed O within 4 Å", "neighbours_(and_how_many_O_each_metal_has)": "Ga at 1.86 Å (4 O), Ga at 2.02 Å (5 O), In at 2.24 Å (6 O), In at 2.37 Å (5 O)", "from_the_defect_Å": 3.37, "in_the_perfect_film": "Ga at 1.91 Å (4 O), Ga at 1.91 Å (4 O), In at 2.33 Å (5 O), In at 2.42 Å (6 O)", "moved_from_there_Å": 0.32, "in_the_perfect_film_in_r²SCAN": {"C_Q_MHz": 3.49, "η": 0.72}, "C_Q_MHz": {"r²SCAN": -2.55, "LAK": -2.36, "HSE06": -2.67}, "η": {"r²SCAN": 0.65, "LAK": 0.66, "HSE06": 0.61}}, {"nucleus": "⁷¹Ga of atom 42", "is": "a metal with a share of the trapped electrons", "neighbours": "O at 1.92, 2.01 and 2.09 Å; nearest metal Zn at 2.44 Å", "from_the_defect_Å": 1.55, "in_the_perfect_film": "O at 1.84, 1.93, 1.93, 2.06 and 2.13 Å; nearest metal Zn at 2.94 Å", "moved_from_there_Å": 0.68, "s_electrons_gained_in_r²SCAN": 0.24, "in_the_perfect_film_in_r²SCAN": {"C_Q_MHz": 11.7, "η": 0.72}, "C_Q_MHz": {"r²SCAN": -36.5, "LAK": -37.8, "HSE06": -37.9}, "η": {"r²SCAN": 0.23, "LAK": 0.23, "HSE06": 0.23}}, {"nucleus": "⁶⁷Zn of atom 70", "is": "a metal with a share of the trapped electrons", "neighbours": "O at 1.95, 1.97 and 1.99 Å; nearest metal Ga at 2.44 Å", "from_the_defect_Å": 1.52, "in_the_perfect_film": "O at 1.91, 1.93, 2.00 and 2.04 Å; nearest metal Ga at 2.95 Å", "moved_from_there_Å": 0.58, "s_electrons_gained_in_r²SCAN": 0.05, "in_the_perfect_film_in_r²SCAN": {"C_Q_MHz": 25.0, "η": 0.49}, "C_Q_MHz": {"r²SCAN": 6.6, "LAK": 6.6, "HSE06": 6.7}, "η": {"r²SCAN": 0.39, "LAK": 0.52, "HSE06": 0.53}}], "other_atoms_within_4_Å": {"columns": "the atom (and its neighbours), its distance from the defect in Å, C_Q in MHz in the perfect film in r²SCAN, the same here in r²SCAN, LAK and HSE06, and η here in r²SCAN", "rows": ["O 94 (InGaZn2, was In2Zn2) 2.39 1.65 2.24 2.04 2.29 0.93", "Ga 25 (5 O, was 4 O) 2.56 18.3 18.6 18.8 19.1 0.25", "O 96 (In2GaZn) 2.84 2.41 -1.90 -1.79 -1.99 0.64", "O 76 (In2Ga) 2.86 -4.12 2.92 2.65 3.13 0.90", "O 100 (InGaZn) 2.88 5.49 5.57 5.08 5.81 0.54", "O 108 (In3Ga) 3.23 2.53 1.96 1.82 2.07 0.63", "O 153 (In2Zn) 3.25 3.20 3.61 3.28 3.77 0.52", "O 131 (In3Ga) 3.30 -2.30 1.20 1.11 1.37 0.58", "In 10 (6 O) 3.34 -289 -319 -316 -333 0.57", "O 111 (InGa2) 3.34 4.05 3.84 3.53 4.04 0.79", "O 102 (InGa2) 3.44 3.04 3.10 2.85 3.18 0.34", "O 157 (In2Zn2, was In2GaZn) 3.61 -1.86 2.93 2.67 3.15 0.43", "O 163 (In3Zn) 3.63 4.02 3.63 3.45 3.79 0.70", "In 23 (5 O) 3.79 184 244 241 257 0.55", "Ga 44 (4 O) 3.80 18.2 18.4 18.4 19.1 0.78", "O 79 (In2Ga) 3.93 5.60 5.58 5.14 5.79 0.46", "In 9 (5 O) 3.95 -274 -273 -270 -289 0.50", "In 8 (4 O) 3.98 303 339 333 359 0.63"]}, "run_times": ["r²SCAN ground state, with core levels and field gradients, in VASP, 2 runs (167 to 168 atoms): 764 to 807 s each on 16 vCPUs (AMD EPYC, Intel Xeon).", "LAK ground state, with core levels and field gradients, in VASP (167 atoms): 759 s on 16 vCPUs (AMD EPYC).", "HSE06 ground state, with core levels and field gradients, in VASP (167 atoms): 3,135 s on 16 vCPUs (Intel Xeon)."]}